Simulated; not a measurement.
{"formula": "Np2S3", "space_group": "Pnma", "property": "electric field gradients and quadrupole couplings", "method": {"name": "r²SCAN", "program": "dft", "known_error": "In our tests on 74 crystals, none a known magnet or with a U, 83 quadrupole couplings lay typically 10% from the measured ones, but small ones can be far off, and in four salts with nearly degenerate d orbitals Fe's Mössbauer splittings were mostly 1.6 to 3 times too large."}, "notes": ["The gradients are for atoms at rest. Vzz is the tensor's principal value of largest size. A coupling is the size of eQVzz/h, for the isotope's tabulated quadrupole moment Q (Stone, IAEA, INDC(NDS)-0833, 2021). A site's number counts its element's sites in the structure's order.", "Spin–orbit coupling is left out, which can move the gradients at and beside Np. In our tests it moved some heavy elements' by next to nothing, and Bi's in Bi₂Se₃ by over half.", "The gradients are those of the magnetic state, whose order, uneven filling of the orbitals or slight distortion can give a site a gradient or an asymmetry that the structure's symmetry forbids. Where it makes a site's atoms differ, the largest is given. An NQR line leaves out the hyperfine field of that order, which would split it.", "The remaining notes are on the crystal's structure and ground state.", "A partly filled 5f shell has several states in r²SCAN, and a calculation can end in one that is up to 0.1 eV per atom above the lowest, with another gap and another ranking of the magnetic orders.", "The ground state's moments on neptunium are the spins alone, without the orbital moments that spin–orbit coupling brings. The real moments on neptunium, and their order, may be quite different, or they may vanish.", "r²SCAN puts the filled 5f levels of neptunium too high and the empty ones too low, which can close a gap, and then makes its magnetic order unreliable.", "r²SCAN can give a metal moments that are too large, or that the real one lacks, and can choose the wrong order."], "caution": "The crystal's structure or ground state is in some doubt; see the notes after the results.", "values": {"sites": {"Np1": {"Vzz_1e21_V_per_m2": null}, "Np2": {"Vzz_1e21_V_per_m2": null}, "S1": {"Vzz_1e21_V_per_m2": -2.45, "asymmetry": 0.67, "Vzz_axis": "towards a neighbouring Np", "isotope": "33S", "quadrupole_coupling_size_MHz": 4.12, "highest_NQR_line_MHz": 2.21}, "S2": {"Vzz_1e21_V_per_m2": 2.2, "asymmetry": 0.16, "Vzz_axis": "at 83° to its shortest bond (to Np)", "isotope": "33S", "quadrupole_coupling_size_MHz": 3.69, "highest_NQR_line_MHz": 1.85}, "S3": {"Vzz_1e21_V_per_m2": -1.55, "asymmetry": 0.09, "Vzz_axis": "towards a neighbouring Np", "isotope": "33S", "quadrupole_coupling_size_MHz": 2.6, "highest_NQR_line_MHz": 1.3}}}, "structure": {"cell": {"a": 10.955, "b": 3.982, "c": 10.58}, "sites": [["Np", "4c", 0.0077, 0.25, 0.1863], ["Np", "4c", 0.192, 0.25, 0.5084], ["S", "4c", 0.1228, 0.25, 0.9467], ["S", "4c", 0.2713, 0.25, 0.2021], ["S", "4c", 0.4516, 0.25, 0.8715]], "relaxed_in": "r²SCAN", "starting_structure": "a calculated one from the Materials Project"}, "ground_state": {"method": "r²SCAN", "program": "dft", "energy_above_hull_meV_per_atom": 0, "magnetic_order": "ferromagnetic"}, "notes_on_the_results": {"notes": ["In 10²¹ V/m², Vzz comes out as +10.3 (asymmetry 0.60) at Np1 and −12.7 (asymmetry 0.03) at Np2. That isn't given as a value, since the f shell may be partly filled, and this calculation can't be relied on for which of its orbitals are filled.", "By Löwdin's projections, S1's p orbital along the axis of Vzz holds 1.56 electrons, and the two across it 1.51 each on average; S2's p orbital along the axis of Vzz holds 1.52 electrons, and the two across it 1.55 each on average; S3's p orbital along the axis of Vzz holds 1.57 electrons, and the two across it 1.52 each on average. These counts move charge from anions to cations, so they compare only between sites with like neighbours, and to about 0.03 electron. In our tests an imbalance of under 0.2 electron followed the gradient poorly.", "The remaining notes are on the crystal's structure and ground state.", "Learned potentials relaxed some other structures of this formula and put them higher, and DFT didn't calculate them, so one may still be lower.", "The ground state's bands, in r²SCAN, touch or overlap only slightly, and that functional can close a real gap.", "Spin–orbit coupling takes the ground state's density of states at the Fermi level from 0.04 to 0.19 per eV per atom."]}, "run_times": {"this_property": ["r²SCAN single point with electric field gradients (20 atoms, 384 k-points, spin-polarised): 12 min on 32 vCPUs (AMD EPYC).", "r²SCAN single point with electric field gradients (20 atoms, 216 k-points, spin-polarised): 12 min on 16 vCPUs (AMD EPYC).", "r²SCAN single point (20 atoms, 224 k-points, spin-polarised): 22 min on 16 vCPUs (AMD EPYC).", "Together these used 15 vCPU-hours."]}}